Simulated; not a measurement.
{"series": "on hydroxylated anatase TiO₂(001), with 4.7 terminal OH per nm²: first TiL₄ binds at O–H and loses L as HL; and in this step the radical OH replaces the grafted group's L, which leaves as a radical", "what_changes": "the ligand L", "about": "These values are gathered from the members' own records, and the series may have further members that aren't given here. A pair of members is compared in the methods that have both. The methods disagree on it if two put it in opposite orders, each by more than any stated margin, and it's otherwise too close to tell if one is within that margin. Signs are counted likewise. A percentage is null where the mean size is within the margin. Agreement between methods doesn't show that they're right.", "quantities": [{"quantity": "the reaction energy, in eV", "methods_and_checks": ["Plane-wave PAW DFT on slabs in the DFT code, with no zero-point terms. A learned potential proposed the structures, r²SCAN+rVV10 converged them, and any other method is a single point on those. This sort of step hasn't been checked against measurements. Where 17 of our saddles' energies from the gas were set against experiments, mostly for small molecules on silicon and metals, r²SCAN+rVV10 was off by 0.38 eV on average (70% of their mean size), and too low in 16. On the same structures the error was 0.30 eV (55%) in rev-vdW-DF2, 0.28 eV (51%) in RPBE. RPBE has no dispersion term, so can put a state that dispersion binds, as it does a large adsorbed molecule, far too high. The methods' agreement is therefore also counted without it."], "members": [{"member": "Cl", "note": "Its own record lists a doubt. Its radical was aimed by rule. It takes a hydrogen bond from an OH neither at the path's start nor at its top saddle.", "r²SCAN+rVV10": -1.01, "HSE06-D3(BJ)": -1.05, "rev-vdW-DF2": -1.15, "RPBE": -1.07, "ωB97M-V": -1.18}, {"member": "NMe₂", "note": "Its own record lists a doubt. It counts from a metastable form of the surface, which other members may not.", "r²SCAN+rVV10": -1.65, "HSE06-D3(BJ)": -1.56, "rev-vdW-DF2": -1.68, "RPBE": -2.0}], "agreement": {"margin": 0.03, "all methods but RPBE": {"on_each_member's_sign": {"agree": 2, "disagree": 0}, "on_each_pair's_order": {"agree": 1, "disagree": 0}}, "all methods": {"on_each_member's_sign": {"agree": 2, "disagree": 0}, "on_each_pair's_order": {"agree": 1, "disagree": 0}}, "HSE06-D3(BJ) against r²SCAN+rVV10": {"on_each_member's_sign": {"agree": 2, "disagree": 0}, "on_each_pair's_order": {"agree": 1, "disagree": 0}, "mean_difference": 0.025, "mean_absolute_difference_as_percent_of_the_mean_size": 4.9, "mean_absolute_difference_in_changes_between_members_as_percent_of_their_mean_size": 20.3}, "rev-vdW-DF2 against r²SCAN+rVV10": {"on_each_member's_sign": {"agree": 2, "disagree": 0}, "on_each_pair's_order": {"agree": 1, "disagree": 0}, "mean_difference": -0.085, "mean_absolute_difference_as_percent_of_the_mean_size": 6.4, "mean_absolute_difference_in_changes_between_members_as_percent_of_their_mean_size": 17.2}, "RPBE against r²SCAN+rVV10": {"on_each_member's_sign": {"agree": 2, "disagree": 0}, "on_each_pair's_order": {"agree": 1, "disagree": 0}, "mean_difference": -0.205, "mean_absolute_difference_as_percent_of_the_mean_size": 15.4, "mean_absolute_difference_in_changes_between_members_as_percent_of_their_mean_size": 45.3}}}]}